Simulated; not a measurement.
{"formula": "CoSi2", "space_group": "Cmce", "property": "surface energy and work function", "of": {"face": "(1 0 0)", "termination": "half a plane of Si, with Co at 1.23 Å beneath it as cut"}, "method": {"name": "r²SCAN on a slab", "program": "dft", "known_error": "In our r²SCAN tests, work functions were 0.2 eV too low on average and up to 0.7 (37 faces of 16 crystals), and five elements' mean surface energies within 21% of measurement; compounds' are untested."}, "notes": ["The slab has no spin, so any moment that Co would take up at the face is left out.", "The surface stress is rough: in our test on one face of a metal, it went from 0.8 to 1.9 N/m with the mesh and the thickness.", "The cut leaves half of one plane on each side, and a face that ends in a whole plane can have very different values.", "The cut breaks 28.2 Co–Si (2.35 Å), 14.1 Si–Si (2.67 Å) and 7.0 Co–Co (2.45 Å) bonds per nm², for the two new faces together.", "The slab is bare and stoichiometric. A learned potential (PET-OMat) chose its cut and starting positions, from which r²SCAN relaxed it. A reconstruction may have been missed, and no other thickness was tried.", "The remaining notes are on the crystal's structure and ground state.", "r²SCAN puts the magnetic metals Cr, Fe and Co too low in energy beside many of their compounds, so one that has been made can seem unstable, most of all where that element is among its competing phases."], "structure": {"cell": {"a": 10.325, "b": 5.329, "c": 5.329}, "sites": [["Co", "8d", 0.1187, 0, 0], ["Si", "8e", 0.25, 0.2459, 0.25], ["Si", "8f", 0, 0.1594, 0.3405]], "relaxed_in": "r²SCAN", "starting_structure": "a calculated one from the Alexandria database", "slab": {"atoms": 24, "thickness_A": 10.3, "surface_cell": {"a": 5.33, "b": 5.33, "gamma": 90.0}}}, "values": {"surface_energy_J_per_m2": 2.37, "work_function_eV": 4.93, "tensile_surface_stress_averaged_over_directions_N_per_m": 2.2, "outer_atoms_move_out_from_slab_middle_A": {"Si": -0.19}}, "measured": ["Measured on CoSi2 (Fm-3m): work function 4.4 eV (approximate mid-value of reported values)."], "ground_state": {"method": "r²SCAN", "program": "dft", "energy_above_hull_meV_per_atom": 61, "magnetic_order": "none"}, "notes_on_the_results": {"notes": ["Another cut of this face gives 2.39 J/m², as the mean of its two sides.", "The remaining notes are on the crystal's structure and ground state.", "The crystal lies 61 meV per atom above another structure of this formula, a measured one (COD 1008148) in space group Fm-3m."]}, "run_times": {"this_property": ["The learned potential PET-OMat, first guess at the structure, which DFT may not use (12 atoms): 13 s on 4 vCPUs (AMD EPYC).", "The learned potential PET-OMat, screening and relaxations of candidate slabs, 4 runs (at most 112 atoms): from 50 s (1 face) to 6.9 min (14 faces) on 16 vCPUs (AMD EPYC), summing to 10 min.", "r²SCAN relaxation in a fixed cell, 6 runs (cell with vacuum): from 24 s (24 atoms, 49 k-points, 5 steps) to 73 s (48 atoms, 28 k-points, 5 steps) on 16 vCPUs (AMD EPYC), summing to 4.5 min.", "r²SCAN single point, 11 runs: from 13 s (12 atoms, 1,573 k-points) to 64 s (48 atoms, 66 k-points, cell with vacuum) on 16 vCPUs (AMD EPYC), summing to 6.4 min.", "Together these used 5.7 vCPU-hours.", "These runs were for 6 cuts of its faces together."]}}